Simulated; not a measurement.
{"formula": "Co0.75Re0.25", "space_group": "P6_3/mmc", "property": "random alloy", "of": {"alloy": "Co1-xRex", "x": 0.25}, "method": {"name": "r²SCAN on a special quasirandom cell of 60 atoms, at 0 K and without the entropy of mixing", "program": "The DFT code, and icet 4.0 for the arrangement", "known_error": "In our tests on eight alloys of two metals, the mixing energy missed the measured or fitted one by 17 meV per atom on average, and by 48 in Cu–Au; but only one of those (Fe–V) had Cr, Fe or Co, and in other tests the formation energies of several compounds of these metals were 100 to 200 meV per atom off."}, "notes": ["The cell's spins were started in the ferromagnetic order that was found for Co. No other start was tried, so a lower state may exist, and a real alloy's spins may be disordered. The mixing energy is taken from each end member's own lowest state, which for Re has no moments.", "In our tests on metals, r²SCAN made strong magnets' moments 14% too large on average, and gave moments to many that have no magnetic order, which can also shift a mixing energy.", "The distances are means over each shared site's 12 nearest atoms.", "The formation energy is relative to hcp Re and ferromagnetic fcc Co (lower in r²SCAN than its usual form).", "r²SCAN puts the magnetic metals Cr, Fe and Co too low in energy beside many of their compounds, so one that has been made can seem unstable, most of all where that element is among its competing phases. In our tests, the formation energies of CoSb, Co₂P, Zr₂Co, HfCo₂, FeGe, FeSi and Cr₃Si lay about 0.1 to 0.2 eV per atom above measured ones, but those of Pt's alloys with Cr or Fe (CrPt₃, FePt, FePt₃ and Fe₃Pt) lay about as far below."], "structure": {"cell": {"a": 2.552, "c": 4.135}, "sites": [[{"Co": 0.75, "Re": 0.25}, "2c", "1/3", "2/3", 0.25]], "relaxed_in": "r²SCAN", "starting_structure": "one between the relaxed Co and Re, both begun in the structure of Co, which is a measured one from the Crystallography Open Database"}, "values": {"mixing_energy_meV_per_atom": 126.8, "interaction_parameter_eV_per_shared_site": 0.676, "formation_energy_eV_per_atom": 0.148, "net_spin_moment_μB_per_atom": 1.12, "mean_sizes_of_spin_moments_in_atomic_spheres_μB": {"Re": 0.06, "Co": 1.64}, "density_g_per_cm3": 12.92, "volume_Å3_per_atom": 11.67, "volume_above_vegards_law_percent": 0.9, "mean_nearest_neighbour_distances_Å": {"Co–Co": 2.53, "Co–Re": 2.57, "Re–Re": 2.62}}, "ground_state": {"method": "r²SCAN", "program": "dft", "energy_above_hull_meV_per_atom": 151}, "notes_on_the_results": {"notes": ["Among measured and predicted phases the hull is of Co in its lowest form and Re3Co (P6_3/mmc), and lies 24 meV per atom below the end members in this structure, from which the mixing energy is taken.", "The mixing energy takes the end members on the cell's own k-points, and would be 127.1 meV per atom with them on their usual meshes. In our tests on small cells of metals, the k-points left errors of up to 4 meV per atom in the mixing energy.", "The structure is the supercell's average, in Co's symmetry, and the atoms lie up to 0.14 Å from its sites. A learned potential took the relaxation's first steps, and DFT finished it.", "Another structure of this formula, one from Alexandria in space group Pmmn, lies 40 meV per atom below the crystal. That structure has a formation energy of 0.107 eV per atom and 11.4 Å³ per atom, and is listed with 8 atoms in its primitive cell. On its own mesh of k-points, that structure's gap is zero in r²SCAN."]}, "run_times": {"this_property": ["r²SCAN single point, 16 runs: from 2 s (2 atoms, 3,179 k-points, light settings) to 33 s (2 atoms, 4,500 k-points) on 4 vCPUs, summing to 2.5 min.", "r²SCAN single point, 4 runs (spin-polarised): from 9 s (4 atoms, 1,944 k-points, light settings) to 36 s (2 atoms, 4,500 k-points) on 16 vCPUs, summing to 77 s.", "r²SCAN single point (60 atoms, 150 k-points, spin-polarised): 71 min on 32 vCPUs (AMD EPYC).", "r²SCAN relaxation, 6 runs: from 2 s (2 atoms, 1,352 k-points, 2 steps) to 43 s (2 atoms, 5,200 k-points, spin-polarised, 6 steps) on 4 vCPUs, summing to 2.1 min.", "r²SCAN relaxation, 3 runs (spin-polarised, 7 steps): from 47 s (4 atoms, 5,832 k-points) to 2.6 h (60 atoms, 4×4×4 k-mesh) on 16 vCPUs, summing to 2.7 h.", "r²SCAN single point with band energies, 2 runs (2 atoms): 10 s (1,764 k-points, bands at 502 k-points) and 35 s (12,393 k-points, bands at 638 k-points, spin-polarised) on 4 vCPUs.", "The learned potential PET-MAD, first guess at the structure, which DFT may not use (2 atoms): 14 s on 4 vCPUs (Intel Xeon).", "The learned potential PET-OMat, relaxations of the shaken end members, with the choice of their supercell (60 atoms): 23 s on 4 vCPUs (Intel Xeon).", "icet and the learned potential PET-OMat, search for a special quasirandom structure, and its relaxation to start DFT from (60 atoms): 29 s on 4 vCPUs (Intel Xeon).", "Together these used 82 vCPU-hours.", "Its runs, timed or not, include those on its pure end members."]}}